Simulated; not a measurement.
{"property": "core-level binding energies and their shifts (XPS)", "surface": "bare Ge(100), with buckled dimers (p(2×2))", "species": "What this step leaves on the surface.", "step": "Dissociative adsorption, on bare Ge(100), with buckled dimers (p(2×2)): H₂O dissociates at a bond to H", "equation": "H₂O → OH* + H*", "notation": "A star marks what is bound to the surface.", "molecules": ["H₂O, water"], "structure_from": "r²SCAN+rVV10 in our DFT code relaxed it, after a search with a learned potential. In that functional the step's energy is -1.29 eV, where a negative one is downhill. That doesn't show that the step occurs, and the product may have lower forms.", "series": ["Core levels after a step on several surfaces: H₂O dissociates at a bond to H, changing the surface", "Core levels after a step on bare Ge(100), with buckled dimers (p(2×2)): HY dissociates at a bond to H, changing the molecule HY"], "slab": "The slab was cut from the bulk crystal, with 7 atomic layers and an H-capped back. The lowest 2 layers and their H are held. Here its cell has 56 Ge, 18 H and O in all, on 1.28 nm², which makes 0.78 of the added species per nm². The p(2×2) buckling stands in for the real face's closely related c(4×2).", "definition": "A binding energy is the energy that takes one electron out of that atom's core shell, with the other electrons relaxed and the nuclei held, as in the main line of an X-ray photoelectron spectrum (XPS). It counts from the clean face's vacuum level, with the substrate's own lines held where they are on the clean face, as spectra are aligned in practice. A measured spectrum counts from the sample's Fermi level, and so lies several eV lower, so it's the distances between the lines here, the substrate's included, that compare with one. A shift is this line less the other, so that a positive one is a higher binding energy. Its initial-state part is the change in the depth of the shell's Kohn–Sham level without a hole, and its final-state part is the rest, which is negative where the hole is better screened. Satellites, multiplets and vibrations are left out.", "method": "Plane-wave PAW DFT in VASP 6.6.1, in r²SCAN, HSE06 and PBEsol, all on that one structure, with a cutoff of 450 eV, real-space projectors, Gaussian smearing of 0.05 eV, a shifted 2×2 mesh, and the Coulomb kernel cut off across the vacuum. The PAW files are Ge_d, H and O. Each energy is the difference of two self-consistent total energies, with and without the hole (ΔSCF). The hole is spherical and has no spin, and the rest of the core is frozen. The runs have no spin. The electron leaves the slab. Our own classical correction turns the thin slab, with a hole in every cell, into a thick solid with one hole. It treats the hole as a charge in a layered dielectric (after Komsa and Pasquarello, Phys. Rev. Lett. 110, 095505, 2013), whose permittivity is the slab's own answer to a field in r²SCAN. With a hole the bands' fillings are held, with few or no empty bands, so VASP's warnings of too few bands and of their order are expected. The energy is minimised until a step gains under 3 meV, or for at most 16 steps (twice, if those still gain over 30), in PBEsol from the ground state's orbitals, and then in each other functional from the last one's. That aims at the state which grows out of the ground state, though where the hole pulls an empty level down, electrons can drift into it. Ge's 3d shell is in the valence, so a hole in its 3p shell stands in for one in 3d. HSE06 took one point of that mesh, plus r²SCAN's change from there to the whole mesh. Charges are Bader's, from critic2, and count the hole's own. They're only a rough guide to a shift, since a hole makes its atom's basin swell, and the border between two atoms of one element moves easily. So a species' gain of Bader electrons overstates what the hole draws from the slab, most of all where its atom is bonded to the surface. A bond here is a distance within about 0.4 Å of the sum of two covalent radii.", "scale": "The calculation gives only differences, so each functional is made to match one measured line of each element, which no shift depends on: O 1s at 539.9 eV in H2O gas (as given by Ozaki et al., 2016); Ge 3d5/2 at 36.85 eV in GeH4 gas (our estimate from the unresolved doublet's 36.9 eV in Perry and Jolly, 1973, on a later calibration).", "known_errors": "Our lab check was on bare and ended faces of Si, Ge, diamond and SiC, small organic molecules on Si and Ge, and bare III–V faces. r²SCAN missed 31 measured shifts between two lines of one element in one sample by 0.12 eV on average, or 25% of their mean size (HSE06 by 0.12 eV and PBEsol by 0.14 eV), and by 0.6 at most, and had the right sign in 24 of the 25 of 0.2 eV or more. It missed 6 distances between lines of unlike elements by 0.17 eV on average, or 0.06% (HSE06 by 0.16 eV and PBEsol by 0.24 eV), and by 0.3 at most. In a change of those from one species or surface to another it missed by 0.23 eV, or 25% of the changes' mean size. That met our own marks. On the molecules by which we chose the PAW files, r²SCAN's shifts differed on average from those of all-electron PySCF, whose whole core relaxes, by 0.03 eV for O (2%; 8 molecules; 0.05 eV in the final-state part alone) and 0.04 eV for Ge (1%; 5 molecules; 0.10 eV in the final-state part alone). In tests on a few insulators and semiconductors, a line moved by 0.03 eV on average and 0.16 at most with the holes twice as far apart, at the same coverage (21 holes, in PBEsol); by 0.03 eV on average and 0.10 at most with a thicker slab (9 holes, in PBEsol); by 0.01 eV on average and 0.08 at most with a finer k-mesh (15 holes, in PBEsol); by 0.03 eV on average and 0.13 at most with a cutoff of 600 eV and exact projectors (9 holes, in r²SCAN). No shift of a surface species from a free molecule was checked against measurements, and such a one also has the error of the face's vacuum level. The lines are for this coverage, and include the field of the species in the other cells. In three PBEsol tests outside metals, a quarter of the coverage moved a line by 0.14 to 0.37 eV, or 14 to 27% of the species' change to the vacuum level. A line also depends on its structure: bonds 0.02 Å shorter moved one molecule's Hf 4f by 0.22 eV.", "substrate": {"about": "Its own lines are of a hole on one atom near the clean slab's middle, which is only 4 Å under its outermost atoms, moved by their initial-state shifts to the mean of that element's atoms there.", "binding_energy_eV": {"Ge 3d5/2": {"r²SCAN": 33.8, "HSE06": 33.82, "PBEsol": 33.82}}, "standard_deviation_of_those_atoms'_levels_in_r²SCAN_eV": {"Ge": 0.07}, "electronic_permittivity_in_the_slab's_middle_in_r²SCAN": 14.9, "change_of_the_vacuum_level_from_the_clean_face's_in_r²SCAN_eV": -0.03}, "lines": [{"line": "O 1s", "atom": "O1", "which_is": "O in OH, bonded to H, and to Ge of the surface", "atoms_like_it_with_itself": 1, "bond_lengths_ang": {"H": [0.96], "surface Ge": [1.8]}, "height_over_the_clean_face's_outermost_heavy_atom_ang": 1.2, "binding_energy_eV": {"r²SCAN": 536.07, "HSE06": 536.0, "PBEsol": 536.06}, "shifts": [{"from": "free H2O's O bonded to 2 H", "eV": {"r²SCAN": -3.83, "HSE06": -3.9, "PBEsol": -3.84}, "initial-state_part_in_r²SCAN_eV": 0.14, "final-state_part_in_r²SCAN_eV": -3.97}], "in_r²SCAN": {"bader_charge_without_and_with_the_hole_e": [-1.22, -0.78], "species'_gain_of_bader_electrons_with_the_hole": 0.34, "correction_for_the_hole's_images_already_included_eV": 2.41}}, {"line": "Ge 3d5/2", "atom": "Ge2", "which_is": "surface Ge bonded to 3 Ge, and to O of the species", "atoms_like_it_with_itself": 1, "bond_lengths_ang": {"Ge": [2.45, 2.47, 2.51], "species O": [1.8]}, "height_over_the_clean_face's_outermost_heavy_atom_ang": -0.4, "binding_energy_eV": {"r²SCAN": 34.38, "HSE06": 34.43, "PBEsol": 34.36}, "shifts": [{"from": "the substrate's own line", "eV": {"r²SCAN": 0.58, "HSE06": 0.61, "PBEsol": 0.54}, "initial-state_part_in_r²SCAN_eV": 0.31, "final-state_part_in_r²SCAN_eV": 0.27}], "in_r²SCAN": {"bader_charge_without_and_with_the_hole_e": [0.65, 0.42], "correction_for_the_hole's_images_already_included_eV": 2.16}}, {"line": "Ge 3d5/2", "atom": "Ge3", "which_is": "surface Ge bonded to H and 3 Ge", "atoms_like_it_with_itself": 1, "bond_lengths_ang": {"H": [1.54], "Ge": [2.46, 2.46, 2.51]}, "height_over_the_clean_face's_outermost_heavy_atom_ang": -0.5, "binding_energy_eV": {"r²SCAN": 33.82, "HSE06": 33.84, "PBEsol": 33.84}, "shifts": [{"from": "the substrate's own line", "eV": {"r²SCAN": 0.02, "HSE06": 0.02, "PBEsol": 0.01}, "initial-state_part_in_r²SCAN_eV": -0.18, "final-state_part_in_r²SCAN_eV": 0.2}], "in_r²SCAN": {"bader_charge_without_and_with_the_hole_e": [0.27, -0.03], "correction_for_the_hole's_images_already_included_eV": 2.16}}], "agreement_of_the_functionals": {"shifts_whose_sign_they_agree_on": 2, "shifts_whose_sign_they_disagree_on": 0, "other_shifts_within_0.1_eV_of_zero_in_one_or_more": 1, "their_mean_span": "0.05 eV, or 4% of the shifts' mean size"}, "clean_face's_top_atoms'_binding_energies_in_r²SCAN_eV": ["Ge bonded to 3 Ge, 0.0 Å deep: 33.29", "Ge bonded to 4 Ge, 1.6 Å deep: 33.65", "Ge bonded to 3 Ge, 0.8 Å deep: 33.86"], "structure": {"about": "In Å, with z along the outward normal. The atoms with lines are numbered, and the rest of the species and the slab's nearest atoms follow.", "cell_ang": [[11.313, 0.0, 0.0], [0.0, 11.313, 0.0], [0.0, 0.0, 22.0]], "atoms": ["O1 0.00 0.00 0.00", "Ge2 -0.61 0.42 -1.64", "Ge3 -2.40 2.17 -1.65", "H -0.72 -0.07 0.64", "H -2.70 2.47 -0.17", "Ge 1.32 1.27 -2.89", "Ge -4.26 1.06 -2.81", "Ge -1.30 4.03 -2.82", "Ge -1.49 -1.55 -2.86"]}, "run_times": ["the ground state of a slab in VASP, in PBEsol and then r²SCAN, with its answer to a field (75 atoms): 883 s on 16 vCPUs (Intel Xeon).", "the ground state of a slab in VASP, in PBEsol and then r²SCAN and then HSE06 (75 atoms): 1,738 s on 16 vCPUs (Intel Xeon).", "a core hole of a slab in VASP, in PBEsol and then r²SCAN, 3 runs (75 atoms): 435 to 588 s each on 16 vCPUs (AMD EPYC, Intel Xeon).", "a core hole of a slab in VASP, in PBEsol and then r²SCAN and then HSE06, 3 runs (75 atoms): 1,180 to 2,026 s each on 16 vCPUs (AMD EPYC, Intel Xeon)."]}